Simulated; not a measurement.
{"formula": "MgPdAl", "space_group": "Imma", "property": "orbital make-up of the electronic states", "method": {"name": "r²SCAN, with Löwdin's projections of the states", "program": "our DFT code", "known_error": "In our tests on 61 crystals, our DFT code and VASP agreed within 0.05 eV on a centre and 1 point on a share nine times in ten, but another choice of orbitals often changes a share by 10 to 60% of itself, and typically moves a centre by 0.1 eV, or by 0.3 for an early metal's d and 0.7 for a metal's p."}, "notes": ["Our DFT code projects the states on free atoms' orbitals, made orthogonal by Löwdin's method, and our own script averages over energy, so counts and shares are approximate.", "A shell's centre is the mean energy of the middle 80% of its filled states, over all its element's atoms, and its marks are the means around their 10% and 90% points. Its count includes its share of the bonds, so a formally empty shell has one too.", "Energies are from the Fermi level, and states are counted down to −12 eV, or −17 for Al 3p. A shell may have gaps between its marks, so its centre is a mean and needn't be a level. Weight in a distant band can pull a mark far out, and the centre too.", "Densities of states are of both spins, and are converged to about 5%, except beside narrow peaks and in dips. Those at the Fermi level are averaged over about 0.1 eV, so beside a steep edge they take in its tail.", "The rest of the states lies in shells that aren't named, such as most elements' outer s, or in no orbital, as between the atoms. Most metals' empty p shells aren't projected on, so their neighbours' counts and shares take in part of that weight."], "values": {"filled_shells": {"Pd 4d": {"electrons_per_atom": 9.4, "centre_eV": -3.68, "lower_mark_eV": -5.2, "upper_mark_eV": -2.1}, "Al 3p": {"electrons_per_atom": 2.8, "centre_eV": -3.34, "lower_mark_eV": -6.7, "upper_mark_eV": -0.5}}, "states_at_the_fermi_level_per_eV_per_atom": 0.28, "mean_states_per_eV_per_atom_in_ranges_from_the_fermi_level": {"−1.5 to 0 eV": 0.34, "−0.3 to 0 eV": 0.32, "0 to 0.3 eV": 0.26, "0 to 1.5 eV": 0.24}, "shares_at_the_fermi_level_percent": {"Al 3p": 52, "Pd 4d": 22, "the rest": 26}, "states_at_the_fermi_level_per_eV_per_atom_of_its_element": {"Pd 4d": 0.18, "Al 3p": 0.43}}, "structure": {"cell": {"a": 5.194, "b": 5.447, "c": 7.015}, "sites": [["Mg", "4e", 0, 0.25, 0.6339], ["Pd", "4a", 0, 0, 0], ["Al", "4c", 0.25, 0.25, 0.25]], "relaxed_in": "r²SCAN", "starting_structure": "a calculated one from the Alexandria database"}, "ground_state": {"method": "r²SCAN", "program": "our DFT code", "energy_above_hull_meV_per_atom": 19, "magnetic_order": "none"}, "notes_on_the_results": {"notes": ["Within 1.5 eV of the Fermi level the density of states, per eV and atom and averaged over about 0.1 eV, is highest (0.42) at −0.40 eV. Within 1.5 eV of the Fermi level it is lowest (0.19) at +1.30 eV."]}, "run_times": {"this_property": ["Our DFT code, r²SCAN single point with density of states (6 atoms, 10×10×10 k-mesh, 18×18×18 k-mesh for the density of states): 18 s on 16 vCPUs (AMD EPYC)."]}}